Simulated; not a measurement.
{"reaction": "[In(H₂O)₆]³⁺ + C₂H₃O₂⁻ ⇌ [In(C₂H₃O₂)(H₂O)₅]²⁺ + H₂O", "what": "Binding of C₂H₃O₂⁻, to give In(III) with 1 × acetate, at a net charge of +2", "ligand": {"name": "acetate", "as_a_neutral_molecule": "C₂H₄O₂", "SMILES_without_its_movable_protons,_and_with_its_donors_numbered": "[O-:1]C(C)=[O:2]"}, "about": "An equilibrium in water at 25 °C and infinite dilution, of the sort that decides what wet etches, cleans and polishes dissolve and keep in solution. A complex here has one central atom, and is given in its lowest form found, with whatever number of bound waters that has. Ions and ligands are crossed to fill series, so many of these species would really precipitate, polymerise or react further, or form too slowly to be seen, and none of that is considered.", "series": ["Binding of C₂H₃O₂⁻, to give M(III) with 1 × acetate, at a net charge of +2", "Binding of L, with a charge of −1, to give In(III) with 1 × L, at a net charge of +2", "Binding of C₂H₃O₂⁻, to give In(III) with n × acetate, at a net charge of +3 − n"], "method": {"solvent": "There are two models of the water, both inside a continuum. The fuller one gives each solute 12 explicit outer waters, beyond any that are bound to its centre. The other has no outer waters. The continuum has no hydrogen bonds, and hydrates small or highly charged ions too weakly, so without outer waters a reaction that neutralises charge is often too favourable by many powers of ten.", "structures": "The learned potential OrbMol-v2, with a cheap continuum and corrections from DFT, searched the number of bound waters, the donors, the protons' places, the shape and the conformation. The lowest forms were then relaxed in B3LYP-D4 by PySCF, in C-PCM water with SMD's radii, with def2-SVP on H to F, def2-TZVP on heavier atoms (less the main groups' f functions), and diffuse functions on N, chalcogens and halogens. They were ranked by their free energy in ωB97M-V, the main method, less 8 kJ/mol for each bound water, which is our estimate of its gain from outer waters. The lowest was given outer waters, as were any close second and any likely form with one or two more bound waters, which may last only among outer ones. The lowest of those was then taken, by that method and the potential's vibrations, or by DFT's own where those were in doubt. It's used in every method. The model with no outer waters uses the form from which that cluster was begun, which needn't be its own lowest. Except under its clusters, a species is described below as it is with no outer waters.", "outer_waters": "The learned potential searched about 250 arrangements of the outer waters on that form, and B3LYP-D4 relaxed the whole of the likeliest cluster in which the solute keeps its protons and ligands. Its vibrations are from one-sided differences of DFT's forces, less the potential's estimate of their anharmonic error. A solute X has the chemical potential of X(H₂O)₁₂, less that of (H₂O)₁₂ at a twelfth of the liquid's concentration. One minimum so stands for the liquid's many arrangements. Bound waters may come off as it relaxes, which leaves more than 12 outer ones, and those further ones are subtracted at water's own chemical potential. The solute's conformation isn't searched again among the waters, so it may keep an inner hydrogen bond that they would really open. A free ligand, or an ion with only water's ligands, usually has the mean of two or three independent searches. Any CCSD(T) value with outer waters is ωB97M-V's, plus what CCSD(T) changes in the reaction without them, in which each proton is for this counted as H₃O⁺ less H₂O. There is none if a species has another form among the waters.", "free_energies": "All methods share the terms for nuclear motion: a rigid rotor with B3LYP-D4's unscaled harmonic vibrations, from differences of its forces, with Grimme's free-rotor entropy for modes under about 100 cm⁻¹. Small imaginary wavenumbers, which waters' nearly free turns often give, count as real. The terms include the spin's multiplicity and the symmetry number, which for a complex and its clusters is that of its donors on the nearest ideal polyhedron, halved if it's chiral and its ligand isn't. A linear complex has the whole molecule's, if that is larger. Other forms, conformers and orbital degeneracy aren't counted. Solutes are at 1 mol/L, and water is the pure liquid.", "energies": "Final energies are single points by PySCF, in the def2-TZVPD basis with density fitting, in SMD's continuum of water at 25 °C, with SMD18's radii for Br and I and at least 2 Å for each metal. Elements past Kr have def2's scalar-relativistic core potentials, and there is no other relativity, no spin–orbit coupling and no counterpoise correction. The second continuum is C-PCM, with 1.2 times the van der Waals radii (1.32 Å for H, and at least 2.4 Å for metals) and no surface tensions. The values in a vacuum are on the same structures. There most ions with two or more negative charges don't bind their last electrons, which only the basis holds in. CCSD(T) is a composite estimate of its basis limit in a vacuum, with ωB97M-V's solvation energy added: Hartree–Fock in quadruple zeta, MP2's correlation extrapolated from triple and quadruple zeta (both by PySCF), and Psi4's DLPNO-CCSD(T) less its local MP2 in triple zeta, with its normal cut-offs, but for a tight one on pairs and looser ones on triples. The bases are jun-cc-pV(n+d)Z for H, B to F and Al to Cl, cc-pwCVnZ for the d block, and aug-cc-pwCVnZ less its highest diffuse shell for the heavier p block, with core potentials from Cu on. The d block's outer cores and the heavier p block's d shells are correlated, and other cores are frozen. On 14 small reactions of ours, the local approximation was 0.014 eV (0.6% of their mean size) from canonical CCSD(T) on average, and at most 0.04 eV (3%), and bound every complex a little too weakly.", "water": "With outer waters, a water molecule's chemical potential is the step from (H₂O)₁₂ to (H₂O)₁₃, by the means of about 16 searches of each. Without them, it's that of one molecule in the continuum, at 55.34 mol/L.", "properties": "Charges, spins and Wiberg's bond orders are of ωB97M-V's orbitals in SMD, in intrinsic atomic orbitals that are built on the free atoms' Hartree–Fock orbitals. The frontier levels are that calculation's too, where the lowest empty one is often a diffuse state, and the dipole is about the centre of mass.", "tests": "Of 464 species that were searched again with twice the starts, 13 came out over 14 kJ/mol lower with outer waters, which is 2.5 powers of ten in a constant, and 13 as much higher. The largest fall was 25 kJ/mol. Of 925 searches of outer waters on ions that had several, 1 ended over 25 kJ/mol above their middle one, or the lower of two. Such a stray is left out, but wouldn't be noticed in a complex with a ligand, which nearly always has only one. In 189 reactions with no outer waters, ωB97M-V/def2-QZVPPD was 2.9 kJ/mol from the main method on average (4.2% of their free energies' mean size). In 189 reactions with no outer waters, ωB97M-V by Psi4 was 0.9 kJ/mol from the main method on average (1.3% of their free energies' mean size).", "runs": "The runs below include those on rival forms, whose warnings needn't apply to the forms that are used."}, "results": [{"model": "with 12 outer waters", "equation": "[In(H₂O)₆]³⁺ + C₂H₃O₂⁻ ⇌ [In(C₂H₃O₂)(H₂O)₅]²⁺ + H₂O", "known_error": "Against 553 binding constants that were measured, or follow from measured constants, ωB97M-V's values with 12 outer waters were 2.5 powers of ten off on average (50% of their mean size), with a mean error of +1.8. The other methods' average misses were: PBE0-D3(BJ) 3.3, r²SCAN-D4 2.9, CCSD(T) 2.5 (on 131). Between like-charged cases that differ only in the ion or the ligand, the 2741 changes were off by 67% of their measured mean size, and 92% of the 1754 of a power of ten or more had the right sign. Within one oxidation state, the 2708 changes were off by 67% of their measured mean size, and 92% of the 1736 of a power of ten or more had the right sign. The check of ωB97M-V, whose marks were 2 powers of ten, 50% and 85%, was missed. For the 270 with a ligand that we class, like this one, as binding by one donor, the mean error was +0.3, with a standard deviation of 1.9. For the 51 with this case's charges, the mean error was +0.3, with a standard deviation of 2.1. For the 17 with this ion, the mean error was +0.4, with a standard deviation of 2.4. For the 17 with this ligand, the mean error was +0.6, with a standard deviation of 1.3.", "scatter": "Independent searches of one solute's outer waters scatter by about 6 kJ/mol, which here is a standard deviation of about 1.4 in the value.", "log₁₀ K of binding": {"ωB97M-V": 5.1, "PBE0-D3(BJ)": 3.7, "r²SCAN-D4": 5.1}, "agreement": "The 3 methods agree in sign, and span 1.4, or 27% of ωB97M-V's value. They share the structures and the model of the water, whose errors aren't in that spread."}, {"model": "with no outer waters", "equation": "[In(H₂O)₆]³⁺ + C₂H₃O₂⁻ ⇌ [In(C₂H₃O₂)(H₂O)₅]²⁺ + H₂O", "known_error": "Against 553 binding constants that were measured, or follow from measured constants, ωB97M-V's values with no outer waters were 9.3 powers of ten off on average (185% of their mean size), with a mean error of +9.3. The other methods' average misses were: PBE0-D3(BJ) 10.0, r²SCAN-D4 10.1, LC-ωPBE-D3(BJ) 10.4, CCSD(T) 9.1 (on 188). Between like-charged cases that differ only in the ion or the ligand, the 2741 changes were off by 121% of their measured mean size, and 93% of the 1754 of a power of ten or more had the right sign. Within one oxidation state, the 2708 changes were off by 120% of their measured mean size, and 93% of the 1736 of a power of ten or more had the right sign. The check of ωB97M-V, whose marks were 2 powers of ten, 50% and 85%, was missed. For the 270 with a ligand that we class, like this one, as binding by one donor, the mean error was +6.9, with a standard deviation of 5.1. For the 51 with this case's charges, the mean error was +10.5, with a standard deviation of 5.4. For the 17 with this ion, the mean error was +11.2, with a standard deviation of 5.1. For the 17 with this ligand, the mean error was +5.8, with a standard deviation of 2.4.", "log₁₀ K of binding": {"ωB97M-V": 12.7, "PBE0-D3(BJ)": 13.3, "r²SCAN-D4": 13.8, "LC-ωPBE-D3(BJ)": 12.6, "CCSD(T)": 13.5}, "agreement": "The 5 methods agree in sign, and span 1.2, or 9% of ωB97M-V's value. They share the structures and the model of the water, whose errors aren't in that spread.", "in_another_continuum": {"ωB97M-V in C-PCM": 21.5}}], "free_energy's_parts_kJ_per_mol": {"ωB97M-V energy in a vacuum": -1367.8, "ωB97M-V SMD solvation": 1276.5, "B3LYP-D4 nuclear motion, with spin and symmetry": 18.6, "total with no outer waters": -72.7, "ωB97M-V change to the model with outer waters": 43.6, "total with 12 outer waters": -29.1}, "species": [{"species": "[In(H₂O)₆]³⁺", "spin": "singlet", "coordination_number": 6, "shape": "octahedral", "bonds_to_the_centre": [{"donor": "H₂O", "B3LYP-D4_lengths_Å": [2.191, 2.192, 2.193, 2.193, 2.197, 2.199], "ωB97M-V_bond_orders": [0.33, 0.33, 0.33, 0.33, 0.33, 0.33]}], "ωB97M-V_charges_e": {"In": 1.79, "H₂O, on average": 0.2}, "most_positive_proton": {"on": "O", "ωB97M-V_charge_e": 0.451, "B3LYP-D4_bond_length_Å": 0.974}, "ωB97M-V_levels_eV": {"highest filled": -13.05, "lowest empty": -0.287}, "ωB97M-V_dipole_D": 6.04, "ωB97M-V_SMD_solvation_energy_kJ_per_mol": -1974.4, "CCSD_T1_diagnostic": 0.0109, "B3LYP-D4_zero_point_energy_kJ_per_mol": 389.9, "symmetry_number": 24, "searched": {"relaxations by the learned potential": 264, "constitutions ranked by DFT": 9, "forms that DFT began to relax": 6}, "other_forms": [{"form": "[In(H₂O)₇]³⁺", "spin": "singlet", "shape": "capped trigonal prismatic", "donors": {"H₂O": 7}, "free_energy_above_it_with_no_outer_waters_kJ_per_mol": {"ωB97M-V": 15.3, "PBE0-D3(BJ)": 21.7, "r²SCAN-D4": 11.4, "LC-ωPBE-D3(BJ)": 23.9}}, {"form": "[In(H₂O)₈]³⁺", "spin": "singlet", "shape": "square antiprismatic", "donors": {"H₂O": 8}, "free_energy_above_it_with_no_outer_waters_kJ_per_mol": {"ωB97M-V": 23.5, "PBE0-D3(BJ)": 35.5, "r²SCAN-D4": 18.6, "LC-ωPBE-D3(BJ)": 40.1}}], "forms_compared_with_outer_waters": {"about": "Each is from its own search, and as DFT left it. Their free energies are by ωB97M-V and the learned potential's vibrations, and are unsure by about 10 kJ/mol. ", "forms": [{"form": "[In(H₂O)₆]³⁺", "spin": "singlet", "shape": "octahedral", "donors": {"H₂O": 6}, "free_energy_kJ_per_mol": 0}, {"form": "[In(H₂O)₈]³⁺", "spin": "singlet", "shape": "dodecahedral", "donors": {"H₂O": 8}}]}, "its_clusters_with_outer_waters": [{"hydrogen_bonds_given_to_the_outer_waters": 12, "hydrogen_bonds_taken_from_them": 3, "ωB97M-V_charge_on_them_e": 0.91, "B3LYP-D4_bonds_to_the_centre_Å": {"H₂O": [2.196, 2.199, 2.2, 2.203, 2.204, 2.215]}, "ωB97M-V_chemical_potential_less_that_with_no_outer_waters_kJ_per_mol": -68.6}, {"hydrogen_bonds_given_to_the_outer_waters": 12, "hydrogen_bonds_taken_from_them": 2, "ωB97M-V_charge_on_them_e": 0.98, "B3LYP-D4_bonds_to_the_centre_Å": {"H₂O": [2.168, 2.185, 2.198, 2.198, 2.219, 2.233]}, "ωB97M-V_chemical_potential_less_that_with_no_outer_waters_kJ_per_mol": -74.7}]}, {"species": "C₂H₃O₂⁻", "spin": "singlet", "ωB97M-V_most_negative_donor's_charge_e": -0.8, "ωB97M-V_levels_eV": {"highest filled": -9.431, "lowest empty": 1.207}, "ωB97M-V_dipole_D": 5.56, "ωB97M-V_SMD_solvation_energy_kJ_per_mol": -301.2, "CCSD_T1_diagnostic": 0.0168, "B3LYP-D4_zero_point_energy_kJ_per_mol": 126.5, "symmetry_number": 1, "searched": {"relaxations by the learned potential": 132, "constitutions ranked by DFT": 1, "forms that DFT began to relax": 1}, "its_clusters_with_outer_waters": [{"hydrogen_bonds_given_to_the_outer_waters": 0, "hydrogen_bonds_taken_from_them": 5, "ωB97M-V_charge_on_them_e": -0.38, "ωB97M-V_chemical_potential_less_that_with_no_outer_waters_kJ_per_mol": -10.3}, {"hydrogen_bonds_given_to_the_outer_waters": 0, "hydrogen_bonds_taken_from_them": 6, "ωB97M-V_charge_on_them_e": -0.39, "ωB97M-V_chemical_potential_less_that_with_no_outer_waters_kJ_per_mol": -15.6}, {"hydrogen_bonds_given_to_the_outer_waters": 0, "hydrogen_bonds_taken_from_them": 5, "ωB97M-V_charge_on_them_e": -0.39, "ωB97M-V_chemical_potential_less_that_with_no_outer_waters_kJ_per_mol": -14.6}]}, {"species": "[In(C₂H₃O₂)(H₂O)₅]²⁺", "spin": "singlet", "coordination_number": 6, "shape": "octahedral", "opposite_each_other": ["H₂O and H₂O", "H₂O and H₂O", "H₂O and carboxyl O of C₂H₃O₂"], "bonds_to_the_centre": [{"donor": "carboxyl O of C₂H₃O₂", "B3LYP-D4_lengths_Å": [2.124], "ωB97M-V_bond_orders": [0.43]}, {"donor": "H₂O", "B3LYP-D4_lengths_Å": [2.194, 2.21, 2.212, 2.22, 2.226], "ωB97M-V_bond_orders": [0.33, 0.31, 0.31, 0.31, 0.3]}], "ωB97M-V_charges_e": {"In": 1.71, "C₂H₃O₂": -0.57, "H₂O, on average": 0.17}, "most_positive_proton": {"on": "O", "ωB97M-V_charge_e": 0.448, "B3LYP-D4_bond_length_Å": 0.974}, "ωB97M-V_levels_eV": {"highest filled": -10.729, "lowest empty": -0.05}, "ωB97M-V_dipole_D": 13.47, "ωB97M-V_SMD_solvation_energy_kJ_per_mol": -968.3, "CCSD_T1_diagnostic": 0.0134, "B3LYP-D4_zero_point_energy_kJ_per_mol": 457.9, "symmetry_number": 4, "searched": {"relaxations by the learned potential": 528, "constitutions ranked by DFT": 45, "forms that DFT began to relax": 15}, "other_forms": [{"form": "[In(C₂H₃O₂)(H₂O)₅]²⁺", "spin": "singlet", "shape": "pentagonal bipyramidal", "donors": {"carboxyl O of C₂H₃O₂": 2, "H₂O": 5}, "free_energy_above_it_with_no_outer_waters_kJ_per_mol": {"ωB97M-V": -1.1, "PBE0-D3(BJ)": 7.6, "r²SCAN-D4": 0.1, "LC-ωPBE-D3(BJ)": 5.4}}, {"form": "[In(C₂H₃O₂)(H₂O)₄]²⁺", "spin": "singlet", "shape": "octahedral", "donors": {"carboxyl O of C₂H₃O₂": 2, "H₂O": 4}, "free_energy_above_it_with_no_outer_waters_kJ_per_mol": {"ωB97M-V": 9.0, "PBE0-D3(BJ)": 11.8, "r²SCAN-D4": 12.8, "LC-ωPBE-D3(BJ)": 9.0}}], "B3LYP-D4_harmonic_wavenumbers_cm⁻¹": "95i 19 46 52 66 71 83 95 98 105 125 127 137 138 145 149 211 281 310 341 358 380 387 448 463 482 492 510 540 615 642 645 662 673 692 713 938 1022 1042 1047 1335 1404 1411 1425 1552 1572 1582 1583 1586 1612 2906 3048 3130 3170 3715 3716 3720 3721 3761 3788 3789 3792 3793", "B3LYP-D4_atoms_Å": "In 0.000 0.000 0.000; O 2.001 0.630 0.332; C 2.638 0.629 1.459; C 4.057 1.133 1.394; O 2.139 0.252 2.539; H 4.615 0.566 0.633; H 4.553 1.047 2.368; H 4.046 2.187 1.074; O 0.697 -2.094 -0.292; O -2.090 -0.569 -0.437; O -0.784 2.070 0.163; O -0.332 -0.381 2.135; O 0.207 0.188 -2.194; H 0.587 -0.150 2.499; H 0.027 -2.710 -0.639; H 1.055 -2.512 0.511; H -2.196 -1.164 -1.202; H -2.552 -1.000 0.304; H -0.097 2.759 0.126; H -1.451 2.318 -0.502; H -0.970 0.221 2.555; H 1.126 0.195 -2.514; H -0.215 0.979 -2.576", "forms_compared_with_outer_waters": {"about": "Each is from its own search, and as DFT left it. Their free energies are by ωB97M-V and the learned potential's vibrations, and are unsure by about 10 kJ/mol. ", "forms": [{"form": "[In(C₂H₃O₂)(H₂O)₅]²⁺", "spin": "singlet", "shape": "capped trigonal prismatic", "donors": {"carboxyl O of C₂H₃O₂": 2, "H₂O": 5}, "free_energy_kJ_per_mol": 0}, {"form": "[In(C₂H₃O₂)(H₂O)₅]²⁺", "spin": "singlet", "shape": "octahedral", "donors": {"carboxyl O of C₂H₃O₂": 1, "H₂O": 5}, "free_energy_kJ_per_mol": 4}]}, "its_clusters_with_outer_waters": [{"its_form_in_this_cluster": {"form": "[In(C₂H₃O₂)(H₂O)₅]²⁺", "spin": "singlet", "shape": "capped trigonal prismatic", "donors": {"carboxyl O of C₂H₃O₂": 2, "H₂O": 5}}, "hydrogen_bonds_given_to_the_outer_waters": 10, "hydrogen_bonds_taken_from_them": 2, "ωB97M-V_charge_on_them_e": 0.73, "B3LYP-D4_bonds_to_the_centre_Å": {"carboxyl O of C₂H₃O₂": [2.311, 2.343], "H₂O": [2.206, 2.218, 2.224, 2.248, 2.272]}, "ωB97M-V_chemical_potential_less_that_with_no_outer_waters_kJ_per_mol": -50.6}], "the_first_cluster's_B3LYP-D4_atoms_Å": "In 0.000 0.000 0.000; O 2.267 0.278 -0.520; C 2.629 0.003 0.660; C 4.075 -0.079 1.046; O 1.721 -0.229 1.526; H 4.328 -1.141 1.201; H 4.238 0.442 2.000; H 4.721 0.337 0.264; O 0.320 -2.175 -0.182; O -2.136 -0.472 -0.361; O -0.181 2.205 -0.225; O -0.925 0.609 1.956; O 0.002 0.130 -2.269; H -0.894 0.044 2.772; H -0.248 -2.608 -0.873; H 0.191 -2.696 0.660; H -2.424 -0.914 -1.193; H -2.706 -0.833 0.367; H 0.324 2.515 -1.022; H -1.133 2.444 -0.396; H -1.848 0.958 1.896; H 0.314 -0.665 -2.787; H -0.864 0.429 -2.644; O 0.876 -2.025 -3.577; H 0.725 -2.000 -4.534; H 0.202 -2.651 -3.221; O -2.396 1.159 -3.057; H -2.439 1.761 -3.815; H -2.634 1.694 -2.263; O 1.517 -1.949 3.649; H 0.732 -1.530 4.065; H 1.750 -1.319 2.929; O 1.240 2.635 -2.490; H 0.958 1.712 -2.665; H 0.801 3.167 -3.171; O -3.822 -1.312 1.560; H -3.364 -1.932 2.184; H -4.586 -1.795 1.210; O -0.952 -0.822 4.252; H -1.574 -1.564 4.056; H -1.324 -0.342 5.007; O -2.812 2.589 -0.698; H -3.195 2.186 0.119; H -3.160 3.493 -0.736; O -1.106 -3.289 -2.195; H -1.412 -4.208 -2.177; H -1.883 -2.735 -2.441; O 0.010 -3.544 2.095; H 0.635 -3.063 2.707; H 0.326 -4.460 2.047; O -3.071 -1.457 -2.760; H -4.025 -1.622 -2.726; H -2.961 -0.525 -3.064; O -3.533 1.410 1.694; H -3.856 0.481 1.742; H -3.970 1.892 2.412; O -2.382 -2.893 3.224; H -1.571 -3.270 2.795; H -2.783 -3.615 3.731"}], "run_times": ["a search by a learned potential (OrbMol-v2, with a cheap continuum), with single points by B3LYP-D4 in C-PCM water in PySCF, 4 runs (3 to 26 atoms): 18 to 540 s each on 8 vCPUs (AMD EPYC, Intel Xeon).", "relaxation of the likeliest forms by B3LYP-D4 in C-PCM water, in PySCF, 6 runs (19 to 26 atoms): 99 to 1,356 s each on 8 vCPUs (AMD EPYC, Intel Xeon).", "a search by a learned potential (OrbMol-v2, with a cheap continuum), with single points and forces by B3LYP-D4 in C-PCM water in PySCF, 3 runs (25 to 26 atoms): 411 to 627 s each on 8 vCPUs (AMD EPYC).", "relaxation of the likeliest forms by B3LYP-D4 in C-PCM water, in PySCF, 2 runs (3 to 7 atoms): 17 to 29 s each on 4 vCPUs (AMD EPYC).", "vibrations by B3LYP-D4 in C-PCM water, in PySCF, 2 runs (3 to 7 atoms): 5 to 31 s each on 4 vCPUs (AMD EPYC).", "def2-TZVPD single points in PySCF, in four functionals in SMD water, and in ωB97M-V also in C-PCM and a vacuum, 14 runs (3 to 26 atoms): 11 to 1,097 s each on 4 vCPUs (AMD EPYC, Intel Xeon).", "vibrations by B3LYP-D4 in C-PCM water, in PySCF, 6 runs (19 to 25 atoms): 238 to 577 s each on 16 vCPUs (AMD EPYC, Intel Xeon).", "a search of outer waters by a learned potential (OrbMol-v2, with a cheap continuum), 9 runs (43 to 61 atoms): 577 to 1,216 s each on 32 vCPUs (AMD EPYC, Intel Xeon).", "relaxation with outer waters by B3LYP-D4 in C-PCM water, in PySCF, 9 runs (43 to 61 atoms): 378 to 1,228 s each on 16 vCPUs (AMD EPYC, Intel Xeon).", "def2-TZVPD single points in PySCF, in three functionals in SMD water, 2 runs (55 atoms): 1,072 to 1,727 s each on 16 vCPUs (AMD EPYC).", "def2-TZVPD single points in PySCF, in three functionals in SMD water, 4 runs (59 to 61 atoms): 846 to 1,000 s each on 32 vCPUs (AMD EPYC, Intel Xeon).", "vibrations with outer waters by B3LYP-D4 in C-PCM water, in PySCF, 10 runs (43 to 59 atoms): 1,061 to 2,172 s each on 32 vCPUs (AMD EPYC, Intel Xeon).", "def2-TZVPD single points in PySCF, in three functionals in SMD water, 3 runs (43 atoms): 897 to 1,159 s each on 8 vCPUs (AMD EPYC)."]}